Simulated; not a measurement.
{"formula": "SrSi2O5", "space_group": "Cmce", "property": "core-level binding energy in X-ray photoemission", "of": {"line": "O 1s"}, "method": {"name": "HSE06 without the valence electrons' spin–orbit coupling, with a core electron taken out of one atom in a supercell of 96 atoms, and the valence electrons relaxed (ΔSCF)", "program": "dft", "known_error": "In our tests without moments, this calculation in HSE06 missed 25 measured lines of B to Ti by 0.45 eV on average, mostly on the low side."}, "notes": ["The hole leaves the supercell charged. The DFT code adds 0.59 eV for its periodic images, with the electrons' permittivity of 3.1 to 3.3 that it gives in r²SCAN.", "Counted from the valence band's top, an energy tells as much of that top as of the atom's charge, and a spectrum that is counted from the Fermi level would lie higher.", "The sites of O are numbered as the structure lists them, and a value without a site is the mean over its atoms.", "The energies are the calculation's own, with no measured line to set their scale. In the supercell, the DFT code's search for a lower state of the electrons was off. Satellites, vibrations and surfaces are left out.", "The remaining notes are on the crystal's structure and ground state.", "The gap in r²SCAN is typically 20 to 30% too narrow, by our tests."], "caution": "The crystal's structure or ground state is in some doubt; see the notes after the results.", "values": {"binding_energy_from_the_valence_band_top_eV": 528.0, "binding_energy_from_the_valence_band_top_by_site_eV": {"O1": 527.29, "O2": 527.76, "O3": 528.54, "O4": 528.19}, "counted_from": "the valence band's top"}, "structure": {"cell": {"a": 5.242, "b": 9.29, "c": 13.467}, "sites": [["Sr", "8f", 0, 0.1591, 0.0836], ["Si", "8f", 0, 0.008, 0.6381], ["Si", "8f", 0, 0.1764, 0.8172], ["O", "8e", 0.25, 0.2515, 0.25], ["O", "8f", 0, 0.0144, 0.7569], ["O", "8f", 0, 0.1626, 0.3977], ["O", "16g", 0.2455, 0.0924, 0.9066]], "relaxed_in": "r²SCAN", "starting_structure": "a measured one from the Crystallography Open Database"}, "ground_state": {"method": "r²SCAN", "program": "dft", "energy_above_hull_meV_per_atom": 117, "magnetic_order": "none"}, "notes_on_the_results": {"notes": ["The same calculation in plain r²SCAN gives a mean of 529.51 eV. Part of that difference is the core's own, and alike in all of the element's crystals.", "The remaining notes are on the crystal's structure and ground state.", "Learned potentials relaxed some other structures of this formula and put them higher, and DFT didn't calculate them, so one may still be lower."]}, "run_times": {"this_property": ["HSE06 single point (32 atoms, 12 k-points): 17 s on 16 vCPUs (AMD EPYC).", "r²SCAN DFPT permittivity and Born charges with their ground state (32 atoms, 30 k-points, further k-points of its own for the field's response): 21 s on 16 vCPUs (AMD EPYC).", "pydefect, image-charge correction: 2 s on 4 vCPUs (AMD EPYC).", "HSE06 ΔSCF core-level binding energy from a ground state and a spin-polarised core-hole run, 3 runs (96 atoms, 4 k-points): 24 to 35 min each on 16 vCPUs (AMD EPYC), summing to 86 min.", "HSE06 ΔSCF core-level binding energy from a ground state and a spin-polarised core-hole run (96 atoms, 4 k-points): 15 min on 32 vCPUs (AMD EPYC).", "r²SCAN single point (32 atoms, 12 k-points): 9 s on 4 vCPUs (AMD EPYC).", "r²SCAN ΔSCF core-level binding energy from a ground state and a spin-polarised core-hole run, 4 runs (96 atoms, 4 k-points): 54 to 85 s each on 16 vCPUs (AMD EPYC), summing to 4.3 min.", "Together these used 32 vCPU-hours."]}}